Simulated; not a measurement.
{"formula": "SrCaCu2Ga2", "space_group": "P-3m1", "property": "electric field gradients and quadrupole couplings", "method": {"name": "r²SCAN", "program": "dft", "known_error": "In our tests on 74 crystals, 83 quadrupole couplings of various elements lay typically 10% from the measured ones, and within 25% four times in five, though small ones can be far off."}, "notes": ["The gradients are for atoms at rest. Vzz is the tensor's principal value of largest size. A coupling is the size of eQVzz/h, for the isotope's tabulated quadrupole moment Q (Stone, IAEA, INDC(NDS)-0833, 2021)."], "caution": "Some of these results are doubtful; see the notes after them.", "values": {"sites": {"Sr": {"Vzz_1e21_V_per_m2": -4.12, "asymmetry": 0.0, "isotope": "87Sr", "quadrupole_coupling_size_MHz": 30.4, "highest_NQR_line_MHz": 5.07}, "Ca": {"Vzz_1e21_V_per_m2": -0.07, "asymmetry": 0.0, "isotope": "43Ca", "quadrupole_coupling_size_MHz": 0.067, "highest_NQR_line_MHz": 0.014}, "Cu": {"Vzz_1e21_V_per_m2": 4.41, "asymmetry": 0.0, "Vzz_axis": "along c", "isotope": "63Cu", "quadrupole_coupling_size_MHz": 23.4, "highest_NQR_line_MHz": 11.7}, "Ga": {"Vzz_1e21_V_per_m2": 10.7, "asymmetry": 0.0, "isotope": "69Ga", "quadrupole_coupling_size_MHz": 44.1, "highest_NQR_line_MHz": 22.1}}}, "structure": {"cell": {"a": 4.325, "c": 8.146}, "sites": [["Sr", "1a", 0, 0, 0], ["Ca", "1b", 0, 0, 0.5], ["Cu", "2d", "1/3", "2/3", 0.2759], ["Ga", "2d", "1/3", "2/3", 0.7259]], "relaxed_in": "r²SCAN", "starting_structure": "a calculated one from the Alexandria database"}, "ground_state": {"method": "r²SCAN", "program": "dft", "energy_above_hull_meV_per_atom": 62, "magnetic_order": "none"}, "notes_on_the_results": {"notes": ["By Löwdin's projections, Cu's d orbitals hold 9.71 electrons, and dxy + dx²−y² − (dxz + dyz)/2 − dz² is −0.05, with z along the axis of Vzz. These counts move charge from anions to cations, so they compare only between sites with like neighbours, and to about 0.03 electron. A positive imbalance makes Vzz more positive, but uneven p orbitals, which aren't counted, often outweigh it.", "At Sr, Ca and Ga, a coarser mesh of k-points may change the gradient by up to a quarter, or by 0.04 × 10²¹ V/m² where it is small."]}, "run_times": {"this_property": ["r²SCAN single point with electric field gradients (6 atoms, 3,630 k-points): 15 s on 16 vCPUs (AMD EPYC).", "r²SCAN single point with electric field gradients (6 atoms, 1,800 k-points): 32 s on 4 vCPUs (AMD EPYC).", "r²SCAN single point (6 atoms, 882 k-points): 23 s on 4 vCPUs (AMD EPYC).", "Together these used 7.7 vCPU-minutes."]}}